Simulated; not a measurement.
{"film": "amorphous Ga₂O₃", "defect": "one F in place of an O", "series": "F atoms in place of O in amorphous Ga₂O₃, from site to site", "method": "Plane-wave PAW DFT in our DFT code, at the one k-point (¼, ¼, ¼) and at the film's own fixed lattice. r²SCAN found the structures, with the middle of a smooth cutoff at 330 eV in the searches and then at 540 eV. HSE06, DD-PBE0 and HISS are single points at those structures, at 510 eV. DD-PBE0 has 1/ε∞ = 0.307 of exact exchange, by the film's calculated ε∞, and HISS is a double range-separated hybrid. An even number of electrons was relaxed without spin, and then tested for a lower magnetic state in r²SCAN, but not in the hybrids. \"HSE06, relaxed\" is no single point, but has each structure converged again in HSE06. At each charge DFT relaxed starting structures about the site. Where a first round of those gave a form of the wanted sort, with an even number of electrons, a learned potential proposed more. The lowest form of that sort was taken, which needn't be the lowest in the cell. Where hops were searched, it then settled, step by step, into any lower minimum that it reaches with its charge kept, either over less than 0.2 eV or, if that minimum is no hop away, by a way no higher than its lowest hop. The film wasn't annealed about it. At +1 it's the ion F⁻ at the chosen O's site, or within 2.5 Å of it. At −1, r²SCAN searched for a form that traps two further electrons on metals, of which one lies within 4.2 Å of that site or of the ion. Where there is none, or the level (+1/−1) lies over the conduction edge, it's a shallow donor as far as this search shows, and any such trap is at most metastable. Its starts had the ion at or beside its site, so that form and level are for an ion that has had no time to diffuse away. Parting into a neutral vacancy and a distant ion is often lower, and is estimated apart, where both were calculated. That adds the vacancy's formation energy to that of the added ion that is its cell's lowest in r²SCAN, with no interaction or barrier. Charge 0 wasn't searched, since all three traps of one electron that we tested gave it to the band in a larger cell. A formation energy has the Fermi level at the same method's conduction edge, counts F from ½F₂ and O from ½O₂ at rest, and has Kumagai and Oba's correction for a charge's images. A level (q/q′) is the Fermi level at which those charges' lowest forms tie. Unless they say otherwise, levels are counted from the same method's conduction edge in the perfect cell, with its atoms at rest, so a positive one is in the band. The valence edge is that cell's highest filled level, and a level under it means that the holes would rather be in the band. Two charges' forms may lie at different places, and what is calculated from both then includes the energy of that move. The edges are from a 2×2×2 mesh through Γ. Electrons that spread over more than a quarter of the atoms are the band's, and give no value. Atoms' charges and spins, lengths and harmonic wavenumbers are r²SCAN's, the last with all but the defect's own atoms held. A free energy adds the ideal gases, those atoms' modes and an O₂'s spin states, less the chosen O's three modes for each O of the film that those atoms include or replace, and no other change in the film's vibrations or edges. To see whether the glass itself had relaxed, each of r²SCAN's forms was undone and relaxed, which can miss a gain. A form one hop away wasn't, and may include one. It's the end of a hop that was recorded, and others may end lower. In, Ga and Zn count as bonded to O, F or N within 2.65, 2.35 and 2.5 Å, and to Cl within 0.35 more. Two anions are bonded within 2.1 Å, or 2.3 with Cl. A metal's count of O leaves out an added O₂. Its bond to O is broken or made if it passes that length by 0.15 Å on both sides. Coordinates are in Å from the middle of the defect's anions, or from the O that has most of a lone hole, as are a form's distances to the chosen site and to other forms. The film's change leaves out any atom that is added or taken out, with its bonds.", "film's_making": "The film is modelled by 8 cubic, periodic and stoichiometric cells of 180 atoms, with no surface and no hydrogen of their own. A learned potential cooled each from a melt, at 10 K/ps from 1,900 to 700 K, at no pressure. r²SCAN relaxed the cells to zero pressure, though a cube keeps a shear stress of about 1 GPa, and aged them: it put a vacancy (neutral, and +2) or a proton at each O, or a hydride beside each metal atom, relaxed, undid that and relaxed again, and kept any form that was over 0.04 eV lower with no O–O or metal–metal bond. A wider search can still find lower ones. A sputtered or ALD film isn't made so, and its structure may differ.", "known_errors": "At 30 sites of ten such defects in three compositions, r²SCAN's search was repeated with up to twice the starts and other random shakes. Of their 55 forms, 51 kept their energy within 0.05 eV. The other four differed by 0.3 to 0.5 eV (20 to 35% of r²SCAN's mean gap), two each way, so a search can miss a lower form. The two that fell were among the five traps beside F or Cl, so the level (+1/−1) may well be too high, there by 0.15 eV. In cells four times as large, relaxed again in r²SCAN at the lower cutoff and with no new search, 55 formation energies moved by 0.13 eV, and 39 levels by 0.12 (root mean squares; both about 9% of that gap). Those of charged added O, of two holes and of two trapped electrons moved by up to 0.5. At the same structures, 16 r²SCAN levels differed in VASP by 0.04 eV, and 47 formation energies by 0.08 (root mean squares; 3 and 6% of that gap). From each method's conduction edge, 27 two-electron levels of added O, and of N, F or Cl in an O's place, lay on average 0.60 eV higher in r²SCAN than in the RPA with G₀W₀'s edge, and 0.42 higher in HSE06 (20 and 14% of G₀W₀'s gap). DD-PBE0's and HISS's differed from the RPA's by 2 and 4% of it (root mean squares).", "lab_check": "No energy or level of this defect in an amorphous film was compared with a measurement, so those and their trends with composition are unchecked. In crystals, the enthalpies of making ZnF₂ and GaF₃ from their metals' oxides and F₂, with O₂ given off, were compared with measured ones, at 298 K and with r²SCAN's harmonic modes. HSE06's were 2.5% off (0.05 eV for each F; a root mean square), within our bar of 0.2 eV, r²SCAN's and DD-PBE0's 3%, and HISS's 6%. In crystalline In₂O₃ and ZnO, r²SCAN's search found no form that traps further electrons. That agrees with measured films of In₂O₃ and (Mg,Zn)O, in which F is a shallow donor, though most of their F gives no carrier. HSE06's gap of amorphous InGaZnO₄ is 21% under measured ones, and DD-PBE0's and HISS's are 8 to 9% over.", "cell": {"atoms": "Ga72 O108", "side_Å": 12.91, "film's_density_g/cm³": 5.26}, "site": "cell 6, site 112 (Ga3), an O that was chosen at random, apart from its cell's others", "that_O_in_the_perfect_film": {"its_metals_(and_how_many_O_each_has)": "Ga at 1.83 Å (4 O), Ga at 1.90 Å (5 O), Ga at 1.93 Å (5 O)", "Bader_charge_e": -1.33, "electron's_potential_energy_over_the_mean_at_O_eV": -0.13, "atoms_within_3.5_Å_of_it_xyz": "O 0.00 0.00 0.00; Ga -0.48 1.27 1.23; Ga -0.93 -0.94 -1.37; Ga 1.49 -1.24 -0.03; O 0.60 -2.17 -1.36; O -0.02 -0.09 -2.84; O 1.93 -1.11 1.78; O -2.49 0.08 -1.59; O 2.68 -0.38 -1.21; O -2.32 1.49 1.13; O 0.81 1.27 2.57; O -1.14 -0.91 2.60; Ga -3.26 0.43 0.01; Ga 1.83 -0.13 -2.84; O -1.91 -2.59 -1.13; O -0.47 3.19 1.15; Ga 2.53 0.60 2.30"}, "cell's_gap_eV": {"r²SCAN": 2.29, "HSE06": 3.44, "DD-PBE0": 4.73, "HISS": 4.48, "HSE06, relaxed": 3.45}, "calculated_static_permittivity_in_the_correction": 11.1, "charges": [{"charge": "+1", "starting_structures": "24", "it_is": "a fluoride ion", "its_anions": [{"atom": "F", "its_metals_(and_how_many_O_each_has)": "Ga at 1.92 Å (4 O), Ga at 2.17 Å (4 O), Ga at 2.23 Å (4 O)", "Bader_charge_e": -0.8}], "from_the_chosen_site_Å": 0.14, "film's_change": {"furthest_move": "Ga by 0.38 Å", "bonds_broken": "1 Ga–O", "bonds_made": "2 Ga–O"}, "atoms_within_3.5_Å_xyz": "F 0.00 0.00 0.00; Ga -0.60 0.99 1.53; Ga -0.97 -1.18 -1.54; Ga 1.64 -1.51 -0.06; O 0.54 -2.28 -1.25; O -1.05 -0.91 2.46; O 0.05 -0.22 -2.83; O 1.88 -1.24 1.74; O -2.36 1.30 1.12; O -2.42 -0.06 -1.67; O 2.70 -0.50 -1.21; O 0.85 1.10 2.68; Ga -3.23 0.28 -0.09; O -0.47 2.95 1.32; Ga 1.91 -0.23 -2.86; O 0.20 2.58 -2.31; Ga 2.57 0.46 2.30", "its_own_atoms'_wavenumbers_cm⁻¹": [412, 240, 194], "formation_energy_eV": {"r²SCAN": 0.28, "HSE06": 0.6, "DD-PBE0": 1.14, "HISS": 1.05, "HSE06, relaxed": 0.67}, "of_which_the_images'_correction_in_r²SCAN_eV": 0.13, "to_add_for_a_free_energy_eV": {"against": "1 bar of F₂ and 0.2 bar of O₂"}}, {"charge": "−1", "starting_structures": "45, of which 10 shared their charge with a band, or had no bond to hold it", "it_is": "a fluoride ion, with two electrons trapped near it", "its_anions": [{"atom": "F", "its_metals_(and_how_many_O_each_has)": "Ga at 1.98 Å (4 O), Ga at 2.02 Å (4 O)", "Bader_charge_e": -0.8}], "trapped_electrons": {"of_the_highest_filled_level": "Ga with 3 O has 16% (and gains 0.66 e), Ga with 3 O has 13% (and gains 0.53 e)", "closest_of_those_metals": "Ga–Ga at 2.53 Å, against 3.15 in the perfect film"}, "from_the_chosen_site_Å": 0.17, "film's_change": {"furthest_move": "O by 2.15 Å", "move_over_0.5_Å": "3 O and 3 Ga", "bonds_broken": "5 Ga–O", "bonds_made": "5 Ga–O"}, "atoms_within_3.5_Å_xyz": "F 0.00 0.00 0.00; Ga -0.90 -0.84 -1.55; Ga 1.63 -1.18 -0.11; Ga -1.00 1.61 1.49; O 0.68 -1.98 -1.44; O 1.99 -0.92 1.66; O 0.09 0.19 -2.82; O 0.74 1.53 2.34; O -2.38 0.24 -1.65; Ga -2.89 0.74 0.06; O 2.77 -0.18 -1.21; O -1.79 -2.46 -1.02; O -1.35 -0.93 2.93; Ga 2.43 0.81 2.20; Ga 1.94 0.13 -2.85", "its_own_atoms'_wavenumbers_cm⁻¹": [372, 332, 157], "trapped_electrons'_Kohn–Sham_level_from_the_conduction_edge_eV": {"r²SCAN": -1.83, "HSE06": -2.68, "DD-PBE0": -3.86, "HISS": -3.42, "HSE06, relaxed": -2.72}, "formation_energy_eV": {"r²SCAN": 0.81, "HSE06": 0.62, "DD-PBE0": 0.09, "HISS": 0.33, "HSE06, relaxed": 0.6}, "of_which_the_images'_correction_in_r²SCAN_eV": 0.13, "to_add_for_a_free_energy_eV": {"against": "1 bar of F₂ and 0.2 bar of O₂"}}], "between_the_charges'_forms_in_r²SCAN_Å": {"+1 and −1": 0.3}, "levels_from_the_conduction_edge_eV": {"(+1/−1)": {"r²SCAN": 0.26, "HSE06": 0.01, "DD-PBE0": -0.53, "HISS": -0.36, "HSE06, relaxed": -0.03}}, "stablest_of_these_charges_at_the_conduction_edge,_before_any_hop": {"r²SCAN": "+1", "HSE06": "+1", "DD-PBE0": "−1", "HISS": "−1", "HSE06, relaxed": "−1"}, "those_methods_agree_on_it": false, "formation_energy_of_this_site's_bare_vacancy,_before_any_settling_elsewhere,_by_charge_eV": {"+2": {"r²SCAN": 5.91, "HSE06": 6.19, "DD-PBE0": 7.34, "HISS": 7.22, "HSE06, relaxed": 6.36}, "0": {"r²SCAN": 4.4, "HSE06": 4.18, "DD-PBE0": 4.26, "HISS": 4.45, "HSE06, relaxed": 4.21}}, "energy_of_filling_it_from_½F₂,_with_electrons_at_the_conduction_edge_eV": {"from charge 0 to +1": {"r²SCAN": -4.11, "HSE06": -3.58, "DD-PBE0": -3.12, "HISS": -3.39, "HSE06, relaxed": -3.54}, "from charge +2 to +1": {"r²SCAN": -5.63, "HSE06": -5.6, "DD-PBE0": -6.2, "HISS": -6.17, "HSE06, relaxed": -5.69}}, "if_it_parts_into_that_vacancy_and_a_distant_ion": {"added_ions_compared_in_this_cell": 2, "formation_energy_of_the_lowest_at_−1_eV": {"r²SCAN": -3.98, "HSE06": -4.0, "DD-PBE0": -4.61, "HISS": -4.66, "HSE06, relaxed": -4.02}, "its_sum_with_the_neutral_vacancy's_eV": {"r²SCAN": 0.41, "HSE06": 0.17, "DD-PBE0": -0.35, "HISS": -0.22, "HSE06, relaxed": 0.19}, "that_sum_over_the_searched_form_at_−1_eV": {"r²SCAN": -0.39, "HSE06": -0.45, "DD-PBE0": -0.44, "HISS": -0.54, "HSE06, relaxed": -0.42}, "level_(+1/−1)_with_that_sum,_from_the_conduction_edge_eV": {"r²SCAN": 0.07, "HSE06": -0.21, "DD-PBE0": -0.75, "HISS": -0.63, "HSE06, relaxed": -0.24}}, "notes": ["At charge −1, the film doesn't go back once the defect is undone, but in r²SCAN stays 1.51 eV over where it began.", "In r²SCAN and HSE06 it's a shallow donor here, unless the ion can leave its site behind, and this form at −1 is at most metastable."], "note_on_the_runs": "A run of rough relaxations has up to four, with the time of all and the steps of the longest.", "run_times": ["rough r²SCAN relaxations of a search, in our DFT code, 29 runs (180 atoms): 77 to 2,362 s each on 4 vCPUs (AMD EPYC, Intel Xeon).", "relaxations with a learned potential, and not DFT (180 atoms): 7 s on one shared H100.", "r²SCAN relaxation and single point, in our DFT code, 4 runs (180 atoms): 167 to 339 s each on 8 vCPUs (AMD EPYC, Intel Xeon).", "single points in HSE06, DD-PBE0, HISS, with the search for lower states, in our DFT code, 2 runs (180 atoms): 37 to 63 s each on one H100.", "HSE06 relaxation and single point, in our DFT code, 2 runs (180 atoms): 23 to 29 s each on one H100.", "r²SCAN force constants by finite differences, in our DFT code, 3 runs (180 atoms): 292 to 375 s each on 8 vCPUs (AMD EPYC, Intel Xeon).", "the molecule F₂ in each method, with its modes, in our DFT code (2 atoms): 117 s on 8 vCPUs (AMD EPYC).", "the molecule O₂ in each method, in our DFT code (2 atoms): 46 s on one H200.", "rough r²SCAN relaxations of a search, in our DFT code (180 atoms): 62 s on 8 vCPUs (AMD EPYC).", "single points in HSE06, DD-PBE0, HISS, with the search for lower states, in our DFT code (180 atoms): 54 s on one H200.", "HSE06 relaxation and single point, in our DFT code (180 atoms): 27 s on one H200.", "single points in r²SCAN, HSE06, DD-PBE0, HISS, with the search for lower states, in our DFT code (180 atoms): 147 s on one H200.", "single points in HSE06, with the search for lower states, in our DFT code (180 atoms): 38 s on one H200."]}